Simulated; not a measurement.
{"formula": "Ti3TlN", "space_group": "Pm-3m", "property": "optical response and colour of a metal", "method": {"name": "r²SCAN", "program": "dft", "known_error": "In our tests on 21 metals, its reflectance near 633 nm missed the measured one by 4 percentage points in the median, but by 19 to 28 in copper, TiN and AuAl₂, and in an earlier test by 38 in VN."}, "notes": ["The spectrum is that of independent particles, without local fields or spin–orbit coupling. The free electrons' damping isn't calculated, but taken as 0.1 eV. The transitions between bands are smeared by 0.1 eV, and their lifetimes, which would smooth peaks and dips, are left out.", "A reflectance is a flat surface's at normal incidence, and the colour is that of its mirror reflection in daylight. They and ε are means over polarisations. The film is free-standing and has that mean ε, and the sunlight is AM1.5G. The sphere is far smaller than the wavelength, and a value for a range is a mean over photon energy. The dip is the lowest clear local minimum from 390 to 750 nm, and its place is only rough.", "These are the figures of the magnetic order that is given, and can change much with that order. The plasma energy and colour can be far off if the moments are false. Its magnetic order, with its orbitals, has less symmetry than the structure, and so adds to any difference between polarisations. Domains, or warmth, would average that part out.", "The lowest plasmon is taken as the first energy at which ε₁ rises through zero with an ε₂ under 2, or under 5 if that zero is sharp. The strongest peak of energy loss can lie far higher. Over 8 eV ε₁ often grazes zero, so the plasmon can be many eV wide, and another zero could have counted. Its energy hasn't been tested against measurement.", "The remaining notes are on the crystal's structure and ground state.", "A real form can lie above another if it is made at high pressure or temperature. DFT can also misrank two forms, as r²SCAN puts rutile above anatase, and hcp Co above bcc."], "caution": "The crystal's structure or ground state is in some doubt; see the notes after the results.", "values": {"unscreened_plasma_energy_of_free_electrons_eV": 1.08, "polarisation_of_plasmon_and_onset": "in the direction in which the crystal conducts best", "lowest_plasmon_eV": 12.75, "interband_onset_eV": null, "reflectance_percent": {"450 nm": 54, "550 nm": 54, "633 nm": 45, "650 nm": 44}, "permittivity_at_633_nm": {"ε1": 11, "ε2": 16}, "dip_in_reflectance": {"wavelength_nm": 670, "reflectance_percent": 43}, "interband_ε2": {"0.5 eV": 59, "0.75 eV": 42, "1 eV": 32, "1.25 eV": 23, "1.5 eV": 21, "2 eV": 17, "3 eV": 16, "5 eV": 10}, "colour_CIELAB": {"L*": 77, "a*": -4, "b*": -2, "C*": 5}, "sunlight_absorbed_by_an_opaque_piece_percent": 47, "daylight_through_a_10_nm_film_percent": 20, "width_of_hyperbolic_range_eV": null, "absorption_of_a_small_sphere_in_water_um2_per_um3": {"400 to 700 nm": 12, "700 to 1350 nm": 5.5}, "mean_interband_ε2_from_800_to_2500_nm": 33}, "structure": {"cell": {"a": 4.207}, "sites": [["Ti", "3c", 0, 0.5, 0.5], ["Tl", "1a", 0, 0, 0], ["N", "1b", 0.5, 0.5, 0.5]], "relaxed_in": "r²SCAN", "starting_structure": "a calculated one from the Materials Project"}, "ground_state": {"method": "r²SCAN", "program": "dft", "energy_above_hull_meV_per_atom": 37, "magnetic_order": "antiferromagnetic"}, "notes_on_the_results": {"notes": ["The free electrons' plasma energy is 1.08 eV (1.2 along a, 1.2 along b and 0.9 along c). The plasmon is given for light polarised in the direction in which the crystal conducts best. That polarisation's ε₁ first rises through zero at 0.56 eV, but with an ε₂ of 55 that is too damped to count as a plasmon. The lowest zero that is sharp, or has little loss, is the plasmon at 12.75 eV.", "Up to 8 eV, the mean ε₂ of the transitions between bands has local peaks of 24 at 2.3 eV and 15 at 5.4 eV. For light polarised in the direction in which the crystal conducts best, the ε₂ of the transitions between bands is already over 1 at 0.3 eV, the lowest energy that is looked at, so no onset is given. A clear window, in which it stays under 1 just above the plasmon, is looked for only where the plasmon lies under 5 eV.", "At 633 nm, depending on the polarisation, the reflectance runs from 42 to 50%, a contrast of 8 points.", "Between 0.5 and 5 eV, a small sphere of it in water absorbs with its most prominent peak at 1.77 eV, where its cross-section for each volume is 9.0 μm² per μm³ and ε is 4.2 + 15i for the polarisation that absorbs most. By 5 eV that cross-section has risen further, to 39. The sphere's plasmon needs ε₁ near −3.5 and a small ε₂.", "From 3.81 eV to 4.02 eV, ε₁ is negative for one polarisation and positive for another, and that is the widest of several such stretches. But to count as hyperbolic it has to be larger in size than ε₂ in both, and no such range is 0.05 eV wide. Within that stretch it comes nearest at 3.92 eV, where ε is −0.69 + 9.5i along c and 0.79 + 9.8i along b.", "The order of its spins splits polarisations that the structure makes alike, so its contrast between polarisations and any hyperbolic range may owe something to that order, and aren't given as values.", "The remaining notes are on the crystal's structure and ground state.", "The crystal lies 37 meV per atom above another structure of this formula, one from OQMD in space group Cmcm.", "DFT often gives a metal weak moments that the real one lacks, so this one's may not be real.", "In its magnetic order, a distortion strains the crystal by up to 2.5% and shifts atoms by up to 0.03 Å, which is averaged out in the structure that is given."]}, "run_times": {"this_property": ["r²SCAN single point with independent-particle optics (10 atoms, 864 k-points, 76 empty bands, spin-polarised): 34 min on 16 vCPUs (AMD EPYC)."]}}